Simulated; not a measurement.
{"formula": "NbFeSb", "space_group": "F-43m", "property": "sound speeds, the Debye temperature, and rough estimates of the thermal conductivity", "method": {"name": "Christoffel's equation for sound, starting from the crystal as relaxed in vdW-DF2", "program": "VASP 6.6.1", "run_in": "vdW-DF2", "by_quantity": ["Debye temperature, longitudinal speed of sound, transverse speed of sound: vdW-DF2, from the elastic constants"], "in_general": "The elastic constants, from strained cells in the ground state's own method, give the speeds and the Debye temperature. Cahill's model gives the conductivity of a glass, and Slack's formula a rough one for the crystal, with no scattering calculated and the anharmonicity guessed from Poisson's ratio. In our test on 51 measured crystals, with r²SCAN's elastic constants, Slack's was typically off by a factor of 2.6, either way. The ground state's own program gives the stresses. Our own scripts fit the elastic constants to them, and apply the published formulas."}, "structure": {"cell": {"a": 6.105}, "sites": [["Nb", "4a", 0, 0, 0], ["Fe", "4c", 0.25, 0.25, 0.25], ["Sb", "4b", 0.5, 0.5, 0.5]], "relaxed_in": "vdW-DF2", "starting_structure": "a calculated one from the Materials Project"}, "values": {"longitudinal_sound_speed_of_a_polycrystal_in_km/s": 5.26, "shear_sound_speed_of_a_polycrystal_in_km/s": 2.84, "Debye_mean_of_the_sound_speeds_in_km/s": 3.15, "highest_sound_speed_in_any_direction_in_km/s": 5.6, "lowest_sound_speed_in_any_direction_in_km/s": 2.56, "acoustic_impedance_of_a_polycrystal_in_MRayl": 41.5, "Debye_temperature_from_the_elastic_constants_in_K": 352, "least_lattice_thermal_conductivity_at_300_K_by_Cahill's_model_in_W/(m_K)": 0.78, "lattice_thermal_conductivity_at_300_K_by_Slack's_formula_in_W/(m_K)": 17.3}, "notes_on_the_results": {"notes": ["Sound, from the elastic constants by VASP's vdW-DF2: in a polycrystal 5.26 km/s lengthwise and 2.84 in shear, from a bulk modulus of 133 GPa, a shear modulus of 63.5 GPa and a density of 7.90 g/cm³. Its acoustic impedance is 41.5 MRayl.", "The three waves' speeds in km/s are 5.60, 2.56 and 2.56 along a. Over all directions they range from 2.56 to 5.60.", "Debye temperature: 352 K, from a mean speed of 3.15 km/s, which is over the single crystal's directions and weights the slowest waves most.", "Cahill's model gives 0.78 W/(m K) at 300 K for the conductivity that its lattice would have as a glass, which is roughly the least that it could have.", "Slack's formula gives 17 W/(m K) at 300 K, for 3 atoms in the primitive cell and a Grüneisen parameter of 1.74, which is only guessed from Poisson's ratio, 0.29. No scattering of phonons was calculated."]}, "run_times": {"this_calculation": ["The learned potential PET-OMat, finite-difference Hessian to precondition DFT's relaxation, 2 runs (3 atoms): 10 to 11 s each on 4 vCPUs (AMD EPYC).", "VASP, vdW-DF2 relaxation in a fixed cell for the elastic constants, 2 runs (3 atoms, 1,024 k-points): 2.3 min (2 steps) and 3.0 min (3 steps) on 16 vCPUs (Intel Xeon).", "Together these used 86 vCPU-minutes."]}}